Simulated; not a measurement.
{"formula": "Ni3TiSb2(PO4)6", "space_group": "R3", "property": "band gap", "method": {"name": "HSE06, without phonons or spin–orbit coupling, but for the values that name the coupling", "program": "dft", "known_error": "In our tests on 44 magnetic insulators of 3d metals, HSE06 missed the measured gap, mostly an edge of absorption, by 0.7 eV on average, and was usually too wide."}, "notes": ["The least direct gap is taken within one spin.", "HSE06's band edges were sought on its k-mesh, at points where the ground state's bands lie at or near their edges, and where its own levels pointed to a narrower gap. So a place that symmetry doesn't fix is usually taken from those bands, and is only rough.", "That is with the moments along c, and is only an estimate, since a magnet's band edges may be other states in the two methods.", "Coordinates of k are in the reciprocal axes of the conventional cell.", "The remaining notes are on the crystal's structure and ground state.", "r²SCAN+U can choose the wrong magnetic order, or give one to a crystal that really has none."], "structure": {"cell": {"a": 8.617, "c": 20.993}, "sites": [["Ni", "3a", 0, 0, 0], ["Ni", "3a", 0, 0, 0.1968], ["Ni", "3a", 0, 0, 0.4968], ["Ti", "3a", 0, 0, 0.7061], ["Sb", "3a", 0, 0, 0.3509], ["Sb", "3a", 0, 0, 0.8633], ["P", "9b", 0.0012, 0.7056, 0.0941], ["P", "9b", 0.044, 0.372, 0.2682], ["O", "9b", -0.0015, 0.7914, 0.1561], ["O", "9b", -0.0047, 0.7931, 0.0341], ["O", "9b", -0.0113, 0.8164, 0.7644], ["O", "9b", 0.0147, 0.1953, 0.6592], ["O", "9b", 0.0313, 0.1835, 0.2823], ["O", "9b", 0.1357, 0.4525, 0.2069], ["O", "9b", 0.1504, 0.4874, 0.597], ["O", "9b", 0.1808, 0.6919, 0.0864]], "relaxed_in": "r²SCAN+U (U = 2.4 eV on Ni and 1.4 eV on Ti)", "starting_structure": "a calculated one from the Materials Project"}, "values": {"band_gap_eV": 2.47, "gap_type": "indirect", "valence_top_at": "near k = (0.32, 0.42, 0.22)", "conduction_bottom_at": "Γ", "least_direct_gap_eV": 2.57, "least_direct_gap_at": "Γ", "band_gap_with_spin_orbit_eV": 2.47, "sizes_of_the_largest_moments_within_atomic_spheres_μB": {"Ni": 1.74}}, "ground_state": {"method": "r²SCAN+U", "program": "dft", "energy_above_hull_meV_per_atom": 120, "band_gap_eV": 1.59, "band_gap_with_spin_orbit_eV": 1.6, "magnetic_order": "ferrimagnetic"}, "notes_on_the_results": {"notes": ["Both edges belong to the majority spin.", "Spin–orbit coupling doesn't change the gap in r²SCAN+U on this structure, and so is taken not to change HSE06's."]}, "run_times": {"this_property": ["HSE06 single point with band energies (36 atoms, 16 k-points, bands at 3 k-points, spin-polarised): 2.5 min on 16 vCPUs (Intel Xeon)."]}}